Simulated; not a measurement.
{"material": "amorphous SiO₂/largely crystalline HfO₂ with an oxide layer of 75% Pb and 25% Sr", "family": "dipole layers between amorphous silica and largely crystalline hafnia", "design": {"dopant": "Pb", "codopant": "Sr", "share": 25}, "added_cations_1e14_per_cm2": {"Pb": 5.44, "Sr": 1.81}, "method": "Learned potentials made this structure. NEP89 quenched the two films, and PET-MAD relaxed them, and then, with every mass set to 25 u, melted the middle of the stack at 5000 K, held it at 3200 K for 4.5 ps, cooled it to 1400 K in 9 ps and then to 100 K, and relaxed it. r²SCAN at 500 eV (PAW, Γ point, dipole correction) then relaxed it for up to 12 steps, towards 0.12 eV/Å. Atoms tagged 0 stayed where the potentials put them, and those tagged 2 moved as one body. The undoped stacks' and crystalline oxides' values were calculated beforehand in the DFT code, with the same PAW files. A threshold shift is the vacuum step of a blank, which is the same stack with a layer of HfO₂, less this stack's.", "check_against_measurements": "This method missed its check: for six elements, differences between mean shifts were 0.32 V off, where 0.25 was allowed and predicting no change gives 0.44. That supports a large change's direction, and not its size. The other quantities are unchecked. No measured shift was compared for Pb. Measured with Sr alone, in other stacks: the most negative of five caps of unknown dose (Kirsch et al., Applied Physics Letters, 2008), whose shifts were 0.25 to 0.6 V in size (Sivasubramani et al., VLSI Symposium 2007).", "limits": "There is no silicon channel, gate metal or fixed charge, and the layer was put at the interface by hand. The potentials have no explicit long-range electrostatics. PET-MAD's energies favour large dipoles more than r²SCAN's do, so it probably exaggerates differences between layers. The slab's free faces can set its gap. The melt's height is fixed by an assumed volume for each oxide, which the added thickness mostly repeats.", "note": "This is one small glass. Its step scatters from glass to glass by 0.6 to 1.2 V, depending on the layer, so only the mean of many is a prediction. A state's shares are as the DFT code divides it among the atoms, and another division would give other shares.", "zero_of_the_shifts": "The blank only adds HfO₂ to HfO₂, which should shift nothing, yet its vacuum step lies 0.26 ± 0.05 V from that of the stack with no layer, for an unknown cause. So the zero of these shifts is unsure by about that much, and those from the blank were mostly more negative than the measured ones.", "threshold_shift_of_all_cells_V": {"mean": -1.01, "standard_error": 0.082, "cells": 128, "mean_from_the_stack_with_no_layer": -0.745}, "r2SCAN": {"vacuum_step_hafnia_less_silica_eV": -1.004, "slab_gap_eV": 2.844, "highest_filled_state_shares": {"O": 0.71, "Si": 0.0, "Hf": 0.05, "Pb": 0.24, "Sr": 0.0}, "lowest_empty_state_shares": {"O": 0.43, "Si": 0.01, "Hf": 0.05, "Pb": 0.49, "Sr": 0.02}, "threshold_shift_V": -0.023, "largest_force_left_eV_per_angstrom": 0.092, "dopants": {"Pb": {"effective_coordination_number": 3.78, "oxygen_bond_angstrom": 2.388, "share_of_its_oxygens_on_Si": 0.5, "share_of_its_oxygens_on_Hf": 0.64}, "Sr": {"effective_coordination_number": 5.78, "oxygen_bond_angstrom": 2.547, "share_of_its_oxygens_on_Si": 0.17, "share_of_its_oxygens_on_Hf": 0.83}}, "Si_O_Si_bridges": 43, "oxygens_on_one_Si": 10, "O_O_bonds": 0}, "structure_from_the_learned_potentials": {"cell_angstrom": [10.5, 10.5, 29.0], "elements": "O Si O Si O O O O O O Si O Si O O O O Si O Si O O O Si O O Si O O O O Si Si Si O O Si O Si O O O O O O O Si Si Si O Si O Si Si O Si O O O O Si O Si Si O O O O O O Si O O Hf O O O O O O O Hf O O Hf O O Hf Hf Hf Hf O O O O O Hf O O O O O Hf O Hf Hf Hf O Hf O Hf Hf O O O Hf O Hf Hf O O O O Hf O O O O O O Hf O O Hf O O Hf O O Hf Hf O O O O O Pb O Pb O O Pb Pb Pb Sr O O Pb Sr O", "tags": "1000110001011011010110111001100111110001110011100010011110000100000001001121121222111222111222112121122121211221121121122122122221122211211222111111111111111111", "positions_angstrom": [[0.91, 3.111, 10.329], [8.499, 0.38, 6.341], [6.005, 5.307, 7.933], [9.253, 5.872, 6.876], [6.987, 3.579, 9.759], [3.44, 3.884, 12.08], [2.183, 1.842, 8.121], [8.112, 10.235, 7.784], [0.698, 2.908, 6.201], [6.168, 9.103, 9.342], [9.8, 2.844, 7.048], [9.5, 5.747, 10.593], [0.987, 1.865, 9.283], [5.594, 0.103, 7.314], [3.227, 1.662, 10.553], [7.893, 2.356, 11.913], [1.512, 9.627, 7.79], [6.302, 8.123, 10.61], [10.091, 1.973, 8.385], [8.797, 6.981, 9.765], [4.384, 3.954, 9.696], [7.318, 10.379, 5.329], [6.965, 0.987, 9.644], [4.102, 2.94, 10.961], [7.578, 0.295, 15.255], [7.854, 5.862, 6.043], [1.434, 7.113, 6.026], [9.085, 9.515, 13.373], [2.719, 8.197, 9.73], [1.994, 0.681, 5.761], [9.397, 4.352, 7.414], [8.674, 8.482, 12.203], [8.964, 9.961, 14.984], [2.329, 0.601, 11.396], [9.042, 7.037, 12.88], [7.091, 8.732, 11.908], [5.011, 2.874, 6.126], [5.503, 6.865, 5.825], [4.252, 7.87, 5.833], [7.199, 6.872, 10.068], [3.168, 9.754, 11.691], [1.061, 0.543, 10.311], [9.069, 6.907, 8.139], [4.816, 9.271, 5.117], [9.288, 8.325, 10.644], [2.524, 7.16, 12.158], [7.442, 3.449, 13.124], [2.5, 8.381, 8.182], [2.096, 2.129, 6.517], [8.59, 2.023, 6.318], [3.301, 8.2, 11.262], [5.71, 4.23, 5.545], [5.738, 3.947, 8.809], [9.564, 5.634, 12.241], [8.616, 4.56, 12.973], [6.881, 2.216, 10.655], [0.545, 5.124, 12.613], [1.685, 7.072, 7.646], [0.053, 6.23, 5.908], [9.991, 10.393, 6.035], [1.025, 9.971, 6.26], [5.452, 2.171, 11.393], [6.66, 10.376, 8.496], [6.28, 5.552, 6.332], [3.852, 8.416, 7.3], [5.303, 1.534, 5.244], [3.381, 3.003, 6.092], [5.571, 2.79, 7.67], [1.128, 8.597, 5.432], [1.916, 1.197, 12.832], [5.718, 0.02, 5.691], [2.946, 6.941, 5.341], [0.985, 2.44, 19.789], [4.643, 9.465, 18.471], [6.44, 9.176, 22.063], [6.665, 5.842, 17.988], [8.725, 2.656, 19.06], [6.437, 3.929, 22.064], [10.136, 5.097, 18.408], [8.19, 3.603, 23.875], [8.189, 8.854, 23.876], [4.687, 5.043, 22.358], [2.419, 3.86, 14.613], [8.208, 10.485, 20.024], [9.838, 1.21, 19.767], [9.938, 9.177, 22.059], [1.196, 1.161, 23.823], [8.188, 10.292, 22.349], [1.265, 9.175, 18.597], [2.749, 1.328, 19.731], [8.189, 4.454, 18.139], [9.941, 1.202, 21.868], [4.69, 1.161, 23.822], [2.936, 3.93, 22.065], [4.654, 2.254, 14.955], [10.278, 0.433, 15.195], [4.69, 10.291, 22.35], [4.749, 5.426, 20.145], [1.186, 3.601, 23.883], [4.74, 7.964, 19.962], [5.019, 5.338, 15.287], [6.439, 6.453, 21.873], [2.938, 7.707, 23.454], [8.124, 5.282, 20.146], [2.938, 2.454, 23.45], [4.329, 4.015, 14.013], [9.939, 2.456, 23.451], [2.636, 5.582, 18.064], [6.296, 1.659, 15.919], [1.184, 8.854, 23.877], [1.188, 5.041, 22.357], [10.082, 6.585, 19.774], [5.485, 0.5, 17.377], [2.941, 1.207, 21.862], [10.068, 0.025, 18.127], [3.087, 6.694, 19.739], [4.684, 3.601, 23.878], [6.464, 6.854, 19.752], [1.454, 4.029, 18.619], [9.942, 3.926, 22.064], [8.181, 1.164, 23.82], [6.493, 8.585, 18.228], [1.195, 6.413, 23.826], [1.187, 10.293, 22.349], [8.346, 7.763, 19.79], [2.943, 6.457, 21.87], [2.937, 9.181, 22.068], [9.938, 6.453, 21.873], [8.19, 6.413, 23.828], [1.31, 7.785, 20.061], [8.505, 9.075, 18.213], [6.437, 1.203, 21.864], [4.69, 8.85, 23.876], [6.439, 7.705, 23.455], [10.209, 7.917, 18.148], [8.65, 4.906, 16.242], [9.939, 7.709, 23.452], [2.654, 0.208, 18.047], [4.522, 0.195, 20.084], [6.436, 2.456, 23.448], [8.19, 5.043, 22.355], [4.689, 6.41, 23.832], [1.305, 5.272, 20.296], [0.976, 3.255, 16.783], [1.156, 10.432, 20.226], [3.308, 2.971, 18.865], [4.69, 4.514, 17.487], [3.029, 8.22, 18.138], [0.188, 2.619, 12.397], [7.52, 2.773, 14.562], [8.792, 8.802, 16.124], [1.025, 5.266, 15.443], [7.186, 6.324, 15.415], [1.99, 5.425, 10.804], [6.394, 1.779, 19.517], [4.852, 7.715, 11.126], [6.792, 2.995, 17.346], [9.438, 2.241, 16.298], [2.237, 1.479, 15.335], [6.056, 4.2, 12.916]]}, "structure_after_r2SCAN": {"cell_angstrom": [10.5, 10.5, 29.0], "elements": "O Si O Si O O O O O O Si O Si O O O O Si O Si O O O Si O O Si O O O O Si Si Si O O Si O Si O O O O O O O Si Si Si O Si O Si Si O Si O O O O Si O Si Si O O O O O O Si O O Hf O O O O O O O Hf O O Hf O O Hf Hf Hf Hf O O O O O Hf O O O O O Hf O Hf Hf Hf O Hf O Hf Hf O O O Hf O Hf Hf O O O O Hf O O O O O O Hf O O Hf O O Hf O O Hf Hf O O O O O Pb O Pb O O Pb Pb Pb Sr O O Pb Sr O", "tags": "1000110001011011010110111001100111110001110011100010011110000100000001001121121222111222111222112121122121211221121121122122122221122211211222111111111111111111", "positions_angstrom": [[0.933, 3.141, 10.29], [8.499, 0.38, 6.341], [6.005, 5.307, 7.933], [9.253, 5.872, 6.876], [7.007, 3.568, 9.702], [3.38, 3.82, 12.012], [2.183, 1.842, 8.121], [8.112, 10.235, 7.784], [0.698, 2.908, 6.201], [6.195, 9.089, 9.334], [9.8, 2.844, 7.048], [9.728, 5.964, 10.517], [0.986, 1.877, 9.273], [5.594, 0.103, 7.314], [3.274, 1.586, 10.501], [7.929, 2.545, 11.842], [1.512, 9.627, 7.79], [6.356, 8.15, 10.638], [10.091, 1.973, 8.385], [8.849, 7.095, 9.728], [4.384, 3.917, 9.684], [7.318, 10.379, 5.329], [6.994, 0.972, 9.655], [4.114, 2.88, 10.936], [7.653, 0.78, 14.715], [7.854, 5.862, 6.043], [1.434, 7.113, 6.026], [9.241, 9.87, 13.051], [2.775, 8.192, 9.722], [1.994, 0.681, 5.761], [9.397, 4.352, 7.414], [8.806, 8.702, 12.043], [9.036, 10.424, 14.62], [2.311, 0.616, 11.387], [9.369, 7.336, 12.762], [7.184, 8.786, 11.898], [5.011, 2.874, 6.126], [5.503, 6.865, 5.825], [4.252, 7.87, 5.833], [7.277, 6.898, 10.123], [3.064, 9.729, 11.73], [1.038, 0.568, 10.308], [9.069, 6.907, 8.139], [4.816, 9.271, 5.117], [9.294, 8.52, 10.459], [2.586, 7.095, 12.127], [7.387, 3.83, 12.805], [2.5, 8.381, 8.182], [2.096, 2.129, 6.517], [8.59, 2.023, 6.318], [3.321, 8.201, 11.271], [5.71, 4.23, 5.545], [5.738, 3.947, 8.809], [9.714, 5.864, 12.155], [8.555, 4.929, 12.697], [6.903, 2.23, 10.629], [0.599, 5.192, 12.609], [1.685, 7.072, 7.646], [0.053, 6.23, 5.908], [9.991, 10.393, 6.035], [1.025, 9.971, 6.26], [5.478, 2.137, 11.381], [6.66, 10.376, 8.496], [6.28, 5.552, 6.332], [3.852, 8.416, 7.3], [5.303, 1.534, 5.244], [3.381, 3.003, 6.092], [5.571, 2.79, 7.67], [1.128, 8.597, 5.432], [1.92, 1.312, 12.776], [5.718, 0.02, 5.691], [2.946, 6.941, 5.341], [1.123, 2.86, 19.415], [4.769, 9.832, 18.102], [6.564, 9.577, 21.648], [6.804, 6.278, 17.579], [8.878, 3.06, 18.64], [6.561, 4.33, 21.65], [10.241, 5.516, 18.024], [8.314, 4.004, 23.46], [8.314, 9.255, 23.461], [4.812, 5.444, 21.943], [2.704, 4.422, 14.567], [8.345, 10.9, 19.613], [9.99, 1.627, 19.362], [10.062, 9.578, 21.645], [1.32, 1.562, 23.408], [8.312, 10.693, 21.935], [1.382, 9.572, 18.183], [2.876, 1.733, 19.311], [8.283, 4.861, 17.756], [10.066, 1.604, 21.454], [4.814, 1.562, 23.407], [3.06, 4.331, 21.65], [4.695, 2.572, 14.718], [10.346, 0.887, 14.824], [4.814, 10.692, 21.936], [4.868, 5.819, 19.711], [1.311, 4.002, 23.468], [4.838, 8.36, 19.585], [5.307, 5.73, 14.883], [6.563, 6.854, 21.458], [3.062, 8.108, 23.04], [8.228, 5.681, 19.748], [3.062, 2.855, 23.035], [4.498, 4.341, 13.765], [10.063, 2.858, 23.036], [2.713, 5.988, 17.649], [6.386, 2.043, 15.598], [1.308, 9.255, 23.462], [1.313, 5.442, 21.943], [10.201, 7.003, 19.366], [5.693, 0.846, 17.065], [3.065, 1.608, 21.448], [10.206, 0.455, 17.725], [3.19, 7.085, 19.325], [4.808, 4.002, 23.464], [6.588, 7.263, 19.353], [1.539, 4.433, 18.205], [10.066, 4.327, 21.649], [8.306, 1.565, 23.405], [6.612, 8.952, 17.888], [1.319, 6.814, 23.412], [1.312, 10.694, 21.935], [8.473, 8.172, 19.429], [3.067, 6.858, 21.456], [3.061, 9.582, 21.653], [10.062, 6.854, 21.458], [8.315, 6.814, 23.414], [1.427, 8.2, 19.652], [8.609, 9.51, 17.877], [6.561, 1.604, 21.449], [4.814, 9.252, 23.461], [6.564, 8.106, 23.04], [10.309, 8.341, 17.748], [8.796, 5.267, 15.871], [10.063, 8.11, 23.037], [2.774, 0.613, 17.618], [4.639, 0.596, 19.684], [6.561, 2.857, 23.033], [8.315, 5.444, 21.94], [4.813, 6.811, 23.418], [1.438, 5.68, 19.883], [0.985, 3.618, 16.416], [1.298, 10.843, 19.806], [3.395, 3.344, 18.365], [4.798, 4.945, 17.089], [3.144, 8.611, 17.727], [0.137, 2.651, 12.356], [7.324, 3.372, 14.32], [8.816, 9.321, 15.797], [1.143, 5.782, 15.061], [7.335, 6.761, 15.088], [2.055, 5.387, 10.693], [6.523, 2.171, 19.136], [4.901, 7.802, 11.184], [6.846, 3.411, 17.04], [9.498, 2.683, 15.959], [2.374, 1.88, 15.236], [6.014, 4.497, 12.344]]}, "run_times": ["melt and quench of 2 cells with the learned potential PET-MAD, 64 runs (160 atoms): 2,044 to 4,398 s each on 4 vCPUs (AMD EPYC, Intel Xeon).", "r²SCAN relaxation, 128 runs (160 atoms): 132 to 1,260 s each on 16 vCPUs (AMD EPYC, Intel Xeon).", "HSE06 single point, 4 runs (160 atoms): 402 to 963 s each on 16 vCPUs (AMD EPYC, Intel Xeon)."]}